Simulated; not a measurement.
{"film": "Mo", "face": "Mo(110)", "precursor": "MoH2Cp2", "co_reactants": ["O3", "H2"], "abbreviations": {"CpH": "cyclopentadiene, C5H6", "Cp": "cyclopentadienyl, C5H5"}, "about": "A calculated cycle of thermal atomic layer deposition (ALD), in growth on one face of the film itself, so it says nothing of nucleation on another material. Its values are calculated, and use a measurement only where they say so. The precursor and the process may never have been tried, and volatility wasn't calculated. * marks an adsorbed species, (g) a gas and (s) a solid. Formulas show which atoms are joined, and no multiple bonds.", "caveat": "In rev-vdW-DF2's tests of this slab with Cl, CO and an adatom, a finer k-mesh than the energies' moved an energy of adsorption by up to 0.03 eV (1.5%), a wider cell (where the site was the same) by 0.02 eV (0.8%), and more held layers by 0.02 eV (0.9%), where the percentages are of those energies' mean size. ", "series": ["Thermal ALD on Mo(110) with O3 and then H2, in which the metal's precursor changes", "Thermal ALD on Mo(110) from MoH2Cp2, in which the co-reactant changes", "Thermal ALD from MoH2Cp2 and O3 and then H2, in which the film or its face changes"], "conditions": "MoH2Cp2 at 10 Pa for 2 s, then O3 at 100 Pa for 10 s, then H2 at 100 Pa for 10 s, each followed by 5 s in vacuum.", "method": {"slab": "The slab was cut from the crystal at rev-vdW-DF2's lattice (a = 3.149 Å), and is 6.7 Å thick, with its lowest 50% of atoms held.", "dft": "Plane-wave PAW DFT in our DFT code. Each adsorbed fragment and each step was calculated alone on a slab about 11 to 14 Å wide. Learned potentials proposed poses and paths, and rev-vdW-DF2 gave the structures and the adsorbates' harmonic vibrations. r²SCAN+rVV10, optB88-vdW and RPBE are single points on those. optB88-vdW is close kin to rev-vdW-DF2, so their agreement shows little. RPBE has no dispersion, and can leave a molecule unbound on those structures, which acts as a false barrier to its landing, so its kinetics means little for bulky precursors.", "network": "The steps were listed by rule: the loss of each ligand, the scissions of small fragments, chosen transfers of H and of ligands, and the ways to volatile products. A step outside that list may be faster. A metal complex or silane that any of our cycles doses is taken only in the pose in which it lands, even where a step makes it on the face. Some have a form that is lower by 0.2 to about 2 eV, so such a step can be far too slow. A larger ligand breaks down only by the one or two routes that a rough search with the learned potential PET-MAD found easiest, and takes H in one order. That choice matters: for one Ru precursor, adding other cycles' carbon fragments cut the growth 7 to 600 times, and the precursor's own deposition thousands of times.", "rates": "Harmonic transition-state theory, on the adsorbates' own modes less a saddle's lowest, with those under 50 cm⁻¹ raised to that, and ideal gases with their full entropy. There's no tunnelling, and equivalent paths count once. Diffusion and a molecule's landing in its adsorbed state are assumed to have no barrier. An atom joins or leaves a solid, with no barrier, as a bare adatom. On a flat face a lone one usually lies well above the solid, so the last ligand may leave more easily at a real step or island. A metal atom can also do so with one of the face's O, as at a kink, and in a further run with one halogen. Either can give etching, which may or may not be real. Where DFT's layers of a compound film's own elements, or of Al or Zn, gather into islands, atoms also pass straight between those and the solids, which can speed etching as well as growth, though a step's values are a lone adatom's. Other atoms first have to leave theirs.", "simulation": "Our own mean-field rate equations, with 15 sites a nm² and nothing fitted to measurements, ran from the clean face for up to 100 cycles. Residues can go on building up for thousands, so even a growth that isn't marked as still changing may later fall, or stop. By-products never return, one with a metal, Si or B but no C or H leaves no faster than its vapour pressure in that functional allows (where it isn't also a reactant, and the calculated solids and 100 Pa of O2 can make it up; RPBE's is often many powers of ten above the others', and can give false etching), and the face keeps its structure. In a cycle, residues stay on top and block the face, and a solid that their chemical potentials favour is only noted. The precursor was also run by itself, on the steps that all its cycles on this face share, and once more with its metal's carbides, nitrides, oxides and phosphides free to grow and one atomic layer of the film within reach. Any carbon of its own can also become graphite, with no barrier, in a third such run, and in no other. In those three its own O, and its N except on a nitride, are crowded as its other fragments are. No other solid has a surface of its own, so the model can miss the growth of an oxide that ends a real window. The cycles ended sooner only where they repeated exactly, or were very slow to integrate. Any others are marked as still changing if their deposit varied by over 5% plus 0.005 atoms a nm² in the last 30, unless they swing. A swing's mean can depend on the time steps. Bare foreign adatoms that are under 1e-20 a site name no solid, unless the face also holds islands of them, or bare carbon chains.", "crowding": "A fragment's binding weakens as in DFT's layers of it, or of one with the same two or more atoms other than H, and steeply beyond the densest, which a small cell can make too sharp for a large ligand. Any other, and NH3, is raised by the layer's spreading pressure times its van der Waals footprint, and if it's volatile by at most its binding. Any attraction in DFT's layers is left out, unless single atoms gather into islands. A gas with a calculated vapour pressure counts as volatile above 1e-4 Pa, a sharp switch that can itself start or stop the growth. Only this cycle's own layers lend their curves, so another cycle on this face may crowd the same fragment differently. A molecule that may lie on top of the layer takes almost no room, so one that evaporates slowly can pile up past a layer. A metal complex's saddle is raised as its reactants are, and any other by the mean of its two sides. There are no hydrogen bonds between unlike species, so NH3 and H2O are hindered too much. In 5678 of our rev-vdW-DF2 calculations of a fragment or a saddle in a layer of another, made after this rule was chosen, the mean rise was 0.52 eV, and 0.80 eV by this rule, whose mean error was 0.50 eV (77% of the rises' mean size). 40% of those layers were of O, CO, Cl or F, and 75% on pure metals. A full layer can jam, since a step's products need their whole size in it, which can give a false lack of growth. Growth can be very sensitive to those sizes: making one residue 7% smaller cut one cycle's a hundredfold, and giving fragments that differ only in H their own sizes, in place of one, moved some onsets by over 200 K, in several functionals alike. The model also assumes that H crowds only H, that bare metal atoms crowd only each other, that a co-reactant's own O, N, halogen, Si, B, Al or Zn species crowd only each other (but for O beside a halide or oxide precursor), and that all the rest crowd each other. In DFT's layers those groups do crowd each other. The assumption stands in for a real layer's defects and for reactions on top of it, so the groups' amounts can add up to more than a real face holds. One further run has a single group. Where a layer was calculated in two cells, and its lone fragment binds more strongly in the wider one than in the narrower, that gain is left out, as is any smaller repulsion."}, "checks_against_measurements": ["This model missed our pass mark against published processes (70% of each outcome right, and temperatures within 50 K, better than guessing their median and 75% in order). So did an earlier version, whose cases guided its changes. It ran at its own doses, on flat faces, and is fitted to no case, but wasn't built blind to any. Growth counted, self-limited or not, at any temperature that the paper tried, unless one foreign solid stayed favoured. The figures are rev-vdW-DF2's. Its new cases are too few for a pass. Of 6 processes that grew the metal, it grew it in 3, but all of those are just old cases with one more dose. In 6 that grew an oxide or a nitride, it grew no metal, but nothing else either. For 7 precursors, its temperatures of decomposition were a mean 219 K from the published ones (42% of the absolute temperature; +162 K with its sign), or 120 K (23%; +40 K) if their carbon can become graphite, against 85 K for guessing their median. Many of the published ones are only upper bounds, and one is disputed. On the old cases, which are no test of the changes, it grew the metal in 19 of the 24 that did (RPBE in 4, and rev-vdW-DF2 in 2 if every adsorbate crowds every other), and wrongly in 3 of the 11 that didn't. It was off by 78 K (16%; +58 K) in 18 lowest reported temperatures of growth, against 47 K for guessing, and by 267 K (50%; +255 K) in 8 of decomposition, or 126 K (24%; +37 K) with graphite, against 86 K. Temperatures outside 50 to 650 °C count as those ends, and without graphite 9 of the 15 precursors didn't decompose below 650 °C. Most of the processes that grew the metal burn the ligands of Ru, Rh or Ir, and none confirms the model's growth from a chloride, or of a silicide or an aluminide.", "Against the tabulated enthalpies of 26 whole reactions of 12 precursors (halides, carbonyls and RuO₄), for each molecule of precursor, the mean absolute error was 1.57 eV (47% of the mean size) in rev-vdW-DF2, 1.59 (47%) in r²SCAN+rVV10, 1.94 (57%) in optB88-vdW and 1.76 (52%) in RPBE. Every one was too far uphill in every method, so the methods' spread doesn't show this error. VASP repeated three of them in all but RPBE, and was a further 0.05 to 0.36 eV uphill (2% to 13% of the error). In rev-vdW-DF2, 93 differences between them of over 0.3 eV (5.1 on average) were 15% off, and 95% had the right sign. So rev-vdW-DF2 missed our pass mark (0.5 eV and 15%). For 3 that burn two precursors' ligands, the mean absolute error was 5.53 eV (8.9% of the mean size) in rev-vdW-DF2, 4.46 (7.1%) in r²SCAN+rVV10, 5.67 (9.1%) in optB88-vdW and 4.88 (7.8%) in RPBE. So rev-vdW-DF2 missed our pass mark (the same).", "Against 15 barriers of small molecules on Ru, Rh, Ir and NiAl, derived from measurements (three are those of functionals that match molecular beams, one of them RPBE), the mean absolute error was 0.41 eV (46% of the mean size) in rev-vdW-DF2, 0.50 (55%) in r²SCAN+rVV10, 0.35 (39%) in optB88-vdW and 0.16 (18%) in RPBE. On average rev-vdW-DF2 put the 7 from the gas 0.56 eV (77%) too low, the 5 splittings on the surface 0.29 eV (31%) too low and the 3 recombinations 0.28 eV (22%) too high. In rev-vdW-DF2, 29 differences between them of over 0.2 eV (0.87 on average) were 58% off, and 86% had the right sign. So rev-vdW-DF2 missed our pass mark (0.2 eV and 25%, with differences under 50% off and 85% right in sign). RPBE met it. Trends between faces are barely tested. No measured case had a halogen, a precursor or a large ligand, or was on Mo or a silicide.", "Against 9 binding energies of H, O and small molecules on Ru, Rh and Ir, derived from measurements, the mean absolute error was 0.33 eV (29% of the mean size) in rev-vdW-DF2, 0.49 (43%) in r²SCAN+rVV10, 0.33 (29%) in optB88-vdW and 0.29 (25%) in RPBE. In rev-vdW-DF2, all of them were too strong. RPBE's error is mostly that of NH₃ and two alkanes, which it binds too weakly or not at all. In rev-vdW-DF2, 7 differences between them of over 0.2 eV (0.61 on average) were 25% off, and 100% had the right sign. So rev-vdW-DF2 missed our pass mark (0.2 eV and 25%, with differences under 50% off and 85% right in sign). Trends between faces are barely tested. No measured case had a halogen, a precursor or a large ligand, or was on Mo or a compound."], "this_network": {"fragments": 86, "steps": {"with a saddle": 147, "with no saddle on their lowest proposed path": 1, "with an estimated top": 7, "dropped, since a fragment of theirs falls apart by itself": 1}, "layers": 12}, "how_steps_are_given": "Each functional's list is the reaction energy and the barrier (electronic, in eV), and log10 of the rate constant per second at 200, 300 and 400 °C. All are for the bare face, and count from reactants that lie apart, so crowding changes them. A rate is the constant times each reactant's coverage, and a landing's is for one site at its dose's pressure. The bonds and the prefactor are rev-vdW-DF2's, and the prefactor goes with the electronic barrier at 300 °C. The lists of fastest steps rank only scissions, chosen transfers and desorption, and not additions or most other reverse steps, which may be faster.", "cycle": {"simulation": "rev-vdW-DF2's at 400 °C", "outcome": "self-limited growth", "its last cycle's balance for each Mo atom, to two figures, without traces but with side reactions, which an endless supply of gas can make huge": "MoH2Cp2(g) + 9.9e+06 O3(g) → Mo(s) + 9.8 CO2(g) + 0.19 CO(g) + 5.2 H2(g) + 1.5e+07 O2(g) + 0.75 H2O(g)", "route": "One closed route along that cycle's net flows, for one unit of Mo. Others run beside it, so its net reaction needn't be the balance. On balance this route takes up no H2.", "net": {"reaction": "MoH2Cp2(g) + 20/3 O3(g) → Mo(s) + 10 CO2(g) + 6 H2(g)", "electronic energy, and free energy at 200, 300 and 400 °C with each gas at 1 bar, in eV": {"rev-vdW-DF2": [-49.22, -54.81, -55.86, -56.91], "r²SCAN+rVV10": [-51.64, -57.23, -58.28, -59.33], "optB88-vdW": [-49.85, -55.45, -56.49, -57.55], "RPBE": [-50.01, -55.61, -56.65, -57.71]}, "agreement": "The functionals agree on the sign at 300 °C, where they differ by up to 2.42 eV, or 4% of its mean size.", "by_other_methods": {"about": "Enthalpy at 298 K, partly from measurement. The gases and the solid's free atoms are in each method, in Gaussians, with rev-vdW-DF2's vibrations. The atoms condense by their elements' measured enthalpies of sublimation (CRC Handbook, 2000), and a compound forms from its elements in rev-vdW-DF2. It has no spin–orbit coupling, whose lowering of a heavy atom would put deposition further downhill. No rate or simulation uses it. Against the tabulated enthalpies of 12 reductions of gaseous halides and oxides by H₂, the mean absolute error was 0.46 eV (20% of the mean size) in ωB97M-V, 0.55 (23%) in ωB97M(2) and 0.35 (15%) in CCSD(T). So ωB97M-V missed our pass mark (0.5 eV and 15%). On the 26 reactions by which the slabs' methods were checked, the mean absolute error was 0.72 eV (21% of the mean size) in ωB97M-V, 0.85 (25%) in ωB97M(2) and 0.32 (9.4%) in CCSD(T). On the 3 that burn ligands, the mean absolute error was 1.68 eV (2.7% of the mean size) in ωB97M-V, 1.68 (2.7%) in ωB97M(2) and 0.32 (2.1%) in CCSD(T) (on the 1 that gave a value). No scored case had Rh or Ir.", "enthalpy_at_25_°C_eV": {"CCSD(T)": -53.7, "ωB97M-V": -55.42, "ωB97M(2)": -54.96}}}, "doses": [{"dose": "MoH2Cp2", "sum": "MoH2Cp2(g) → Mo(s) + 6 H2(g) + 5 C2*", "steps": [{"step": "MoH2Cp2(g) → MoH2Cp2*", "rev-vdW-DF2": [-4.62, 0.0, 3.7, 3.7, 3.7], "r²SCAN+rVV10": [-5.03, 0.0, 3.7, 3.7, 3.7], "optB88-vdW": [-4.42, 0.0, 3.7, 3.7, 3.7], "RPBE": [-2.34, 0.0, 3.7, 3.7, 3.7]}, {"step": "MoH2Cp2* → MoHCp2* + H*, with no saddle by assumption", "note": "Many starts of MoH2Cp2* fell apart as they relaxed on the learned potential PET-MAD, so the simulation lets it split and rejoin with no saddle, beside any path that has one. DFT didn't test that.", "reaction_energy_eV": {"rev-vdW-DF2": -0.2, "r²SCAN+rVV10": -0.22, "optB88-vdW": -0.19, "RPBE": -0.21}}, {"step": "MoHCp2* → MoCp2* + H*", "rev-vdW-DF2": [-0.12, 0.1, 12.2, 12.3, 12.4], "r²SCAN+rVV10": [-0.17, 0.11, 12.1, 12.2, 12.3], "optB88-vdW": [-0.11, 0.11, 12.1, 12.2, 12.4], "RPBE": [-0.11, 0.12, 11.9, 12.1, 12.2], "bonds_at_the_saddle": "Mo–H 2.58 Å", "log10_prefactor": 13.2}, {"step": "MoCp2* → Mo(Cp)* + (Cp)*", "rev-vdW-DF2": [-0.1, 0.43, 8.1, 9.0, 9.7], "r²SCAN+rVV10": [-0.09, 0.48, 7.5, 8.6, 9.3], "optB88-vdW": [-0.06, 0.29, 9.6, 10.3, 10.8], "RPBE": [0.15, 0.16, 11.0, 11.4, 11.8], "bonds_at_the_saddle": "Mo–C 3.42 Å", "log10_prefactor": 12.8}, {"step": "Mo(Cp)* → Mo* + (Cp)*", "rev-vdW-DF2": [-0.03, 0.15, 11.0, 11.3, 11.5], "r²SCAN+rVV10": [-0.05, 0.18, 10.7, 11.1, 11.3], "optB88-vdW": [-0.07, 0.11, 11.4, 11.7, 11.9], "RPBE": [-0.12, 0.11, 11.4, 11.6, 11.8], "bonds_at_the_saddle": "Mo–C 3.27 Å", "log10_prefactor": 12.6}, {"step": "(Cp)* → CHCHCHCHCH*", "times": "2", "rev-vdW-DF2": [-0.53, 0.63, 6.7, 7.8, 8.6], "r²SCAN+rVV10": [-0.61, 0.65, 6.6, 7.7, 8.5], "optB88-vdW": [-0.52, 0.66, 6.4, 7.6, 8.4], "RPBE": [-0.46, 0.69, 6.2, 7.4, 8.2], "bonds_at_the_saddle": "C–C 2.00 Å", "log10_prefactor": 13.4}, {"step": "CHCHCHCHCH* → CHCHCCHCH* + H*", "times": "2", "rev-vdW-DF2": [-0.44, 0.43, 10.5, 11.0, 11.4], "r²SCAN+rVV10": [-0.53, 0.4, 10.7, 11.2, 11.6], "optB88-vdW": [-0.42, 0.48, 9.9, 10.5, 11.0], "RPBE": [-0.38, 0.49, 9.8, 10.5, 10.9], "bonds_at_the_saddle": "C–H 1.54 Å", "log10_prefactor": 14.8}, {"step": "CHCHCCHCH* → CHCHCCH* + CH*", "times": "2", "rev-vdW-DF2": [-0.7, 0.56, 7.8, 8.7, 9.4], "r²SCAN+rVV10": [-0.83, 0.51, 8.3, 9.2, 9.8], "optB88-vdW": [-0.64, 0.67, 6.5, 7.7, 8.6], "RPBE": [-0.72, 0.61, 7.2, 8.2, 9.0], "bonds_at_the_saddle": "C–C 1.90 Å", "log10_prefactor": 13.6}, {"step": "CHCHCCH* → C2H2* + CHC*", "times": "2", "rev-vdW-DF2": [-0.95, 0.41, 8.9, 9.6, 10.1], "r²SCAN+rVV10": [-1.09, 0.4, 9.0, 9.7, 10.2], "optB88-vdW": [-0.95, 0.46, 8.4, 9.2, 9.8], "RPBE": [-0.97, 0.46, 8.4, 9.2, 9.8], "bonds_at_the_saddle": "C–C 1.85 Å", "log10_prefactor": 13.2}, {"step": "C2H2* → CHC* + H*", "times": "2", "rev-vdW-DF2": [-0.03, 1.07, 3.5, 5.3, 6.5], "r²SCAN+rVV10": [-0.08, 1.12, 3.0, 4.8, 6.1], "optB88-vdW": [-0.01, 1.1, 3.2, 5.0, 6.3], "RPBE": [0.01, 1.12, 3.0, 4.9, 6.2], "bonds_at_the_saddle": "C–H 1.69 Å", "log10_prefactor": 14.7}, {"step": "CHC* → C2* + H*", "times": "4", "rev-vdW-DF2": [-0.15, 1.0, 3.8, 5.5, 6.6], "r²SCAN+rVV10": [-0.21, 1.02, 3.6, 5.3, 6.5], "optB88-vdW": [-0.14, 1.05, 3.3, 5.1, 6.3], "RPBE": [-0.1, 1.05, 3.3, 5.0, 6.3], "bonds_at_the_saddle": "C–H 1.39 Å", "log10_prefactor": 14.3}, {"step": "CH* → C* + H*", "times": "2", "rev-vdW-DF2": [-0.01, 1.11, 2.3, 4.2, 5.5], "r²SCAN+rVV10": [-0.03, 1.18, 1.5, 3.5, 4.9], "optB88-vdW": [0.04, 1.17, 1.6, 3.6, 5.0], "RPBE": [0.16, 1.24, 0.9, 3.0, 4.5], "bonds_at_the_saddle": "C–H 1.53 Å", "log10_prefactor": 13.9}, {"step": "2 C* → C2*", "rev-vdW-DF2": [-0.13, 1.65, -4.3, -1.3, 0.9], "r²SCAN+rVV10": [-0.1, 1.72, -5.0, -1.9, 0.4], "optB88-vdW": [-0.21, 1.57, -3.5, -0.6, 1.4], "RPBE": [-0.35, 1.39, -1.5, 1.1, 2.8], "bonds_at_the_saddle": "C–C 2.06 Å", "log10_prefactor": 13.2}, {"step": "2 H* → H2*, with no saddle by assumption", "times": "6", "note": "Many starts of H2* fell apart as they relaxed on the learned potential PET-MAD, so the simulation lets it split and rejoin with no saddle, beside any path that has one. DFT didn't test that.", "reaction_energy_eV": {"rev-vdW-DF2": 1.01, "r²SCAN+rVV10": 1.13, "optB88-vdW": 0.99, "RPBE": 0.95}}, {"step": "H2* → H2(g)", "times": "6", "rev-vdW-DF2": [0.4, 0.4, 10.5, 11.1, 11.6], "r²SCAN+rVV10": [0.49, 0.49, 9.5, 10.3, 10.9], "optB88-vdW": [0.35, 0.35, 11.0, 11.6, 11.9], "RPBE": [0.21, 0.21, 12.6, 12.8, 13.0], "log10_prefactor": 14.7}, {"step": "Mo* → Mo(s)", "reaction_energy_eV": {"rev-vdW-DF2": -1.12, "r²SCAN+rVV10": -1.18, "optB88-vdW": -1.03, "RPBE": -0.99}}]}, {"dose": "O3", "sum": "20/3 O3(g) + 5 C2* → 10 CO2(g)", "steps": [{"step": "O3(g) → 3 O*", "times": "20/3", "note": "No minimum was found for O3*, whose pieces stand for it.", "rev-vdW-DF2": [-14.06, 0.0, 5.1, 5.0, 5.0], "r²SCAN+rVV10": [-15.0, 0.0, 5.1, 5.0, 5.0], "optB88-vdW": [-14.25, 0.0, 5.1, 5.0, 5.0], "RPBE": [-12.78, 0.0, 5.1, 5.0, 5.0]}, {"step": "C2* + O* → CCO*", "times": "5", "rev-vdW-DF2": [2.17, 2.7, -15.2, -10.2, -6.7], "r²SCAN+rVV10": [2.36, 2.87, -17.0, -11.7, -8.0], "optB88-vdW": [2.22, 2.74, -15.7, -10.6, -7.0], "RPBE": [1.98, 2.7, -15.2, -10.2, -6.7], "bonds_at_the_saddle": "C–O 1.58 Å", "log10_prefactor": 13.5}, {"step": "CCO* → CO* + C*", "times": "5", "rev-vdW-DF2": [-0.3, 0.84, 4.9, 6.4, 7.5], "r²SCAN+rVV10": [-0.37, 0.89, 4.4, 6.1, 7.2], "optB88-vdW": [-0.3, 0.79, 5.4, 6.9, 7.9], "RPBE": [-0.23, 0.64, 7.0, 8.2, 9.1], "bonds_at_the_saddle": "C–C 1.78 Å", "log10_prefactor": 13.9}, {"step": "C* + O* → CO*", "times": "5", "rev-vdW-DF2": [1.73, 2.56, -13.8, -9.0, -5.7], "r²SCAN+rVV10": [1.88, 2.79, -16.1, -11.0, -7.4], "optB88-vdW": [1.71, 2.54, -13.5, -8.8, -5.5], "RPBE": [1.4, 2.42, -12.3, -7.8, -4.7], "bonds_at_the_saddle": "C–O 1.88 Å", "log10_prefactor": 13.5}, {"step": "CO* + O* → CO2*", "times": "10", "rev-vdW-DF2": [1.47, 1.74, -5.9, -2.7, -0.4], "r²SCAN+rVV10": [1.56, 1.86, -7.2, -3.8, -1.3], "optB88-vdW": [1.51, 1.76, -6.1, -2.8, -0.5], "RPBE": [1.58, 1.77, -6.2, -2.9, -0.6], "bonds_at_the_saddle": "C–O 1.66 Å", "log10_prefactor": 12.6}, {"step": "CO2* → CO2(g)", "times": "10", "rev-vdW-DF2": [1.55, 1.55, 0.1, 3.0, 5.0], "r²SCAN+rVV10": [1.77, 1.77, -2.2, 1.0, 3.3], "optB88-vdW": [1.54, 1.54, 0.2, 3.1, 5.1], "RPBE": [0.58, 0.58, 10.5, 11.6, 12.3], "log10_prefactor": 16.7}]}]}, "competing_reactions": {"fastest_steps_of_each_reactant_and_ligand": {"MoH2Cp2*": [{"step": "MoH2Cp2* → MoHCp2* + H*, with no saddle by assumption", "values": "as above"}, {"step": "MoH2Cp2* → MoHCp2* + H*", "rev-vdW-DF2": [-0.2, 0.12, 12.1, 12.3, 12.5], "r²SCAN+rVV10": [-0.22, 0.15, 11.9, 12.1, 12.3], "optB88-vdW": [-0.19, 0.13, 12.0, 12.2, 12.4], "RPBE": [-0.21, 0.16, 11.8, 12.0, 12.2], "bonds_at_the_saddle": "Mo–H 2.42 Å", "log10_prefactor": 13.4}, {"step": "MoH2Cp2* → MoH2(Cp)* + (Cp)*", "rev-vdW-DF2": [-0.31, 0.31, 9.9, 10.6, 11.0], "r²SCAN+rVV10": [-0.38, 0.3, 10.0, 10.6, 11.0], "optB88-vdW": [-0.39, 0.27, 10.4, 10.9, 11.3], "RPBE": [-0.68, 0.18, 11.3, 11.7, 12.0], "bonds_at_the_saddle": "Mo–C 3.00 Å", "log10_prefactor": 13.3}, {"step": "MoH2Cp2* → MoH2Cp2(g)", "rev-vdW-DF2": [4.62, 4.62, -32.6, -23.8, -17.7], "r²SCAN+rVV10": [5.03, 5.03, -36.9, -27.4, -20.7], "optB88-vdW": [4.42, 4.42, -30.4, -22.0, -16.2], "RPBE": [2.34, 2.34, -8.3, -3.8, -0.7], "log10_prefactor": 16.8}], "H2*": [{"step": "H2* → 2 H*", "rev-vdW-DF2": [-1.01, 0.07, 12.9, 12.9, 13.0], "r²SCAN+rVV10": [-1.13, 0.05, 13.0, 13.1, 13.1], "optB88-vdW": [-0.99, 0.09, 12.7, 12.8, 12.8], "RPBE": [-0.95, 0.07, 12.9, 12.9, 12.9], "bonds_at_the_saddle": "H–H 1.02 Å", "log10_prefactor": 13.5}, {"step": "H2* → H2(g)", "values": "as above"}], "(Cp)*": [{"step": "(Cp)* → CHCHCHCHCH*", "values": "as above"}, {"step": "(Cp)* → cyclo[CCHCHCHCH]* + H*", "rev-vdW-DF2": [-0.31, 0.75, 6.2, 7.3, 8.2], "r²SCAN+rVV10": [-0.41, 0.75, 6.2, 7.4, 8.2], "optB88-vdW": [-0.29, 0.8, 5.7, 6.9, 7.8], "RPBE": [-0.27, 0.78, 5.9, 7.1, 8.0], "bonds_at_the_saddle": "C–H 1.51 Å", "log10_prefactor": 14.0}, {"step": "(Cp)* + O* → cyclo[CCHCHCHCH]* + OH*", "rev-vdW-DF2": [0.81, 1.51, -2.2, 0.4, 2.3], "r²SCAN+rVV10": [0.76, 1.51, -2.2, 0.4, 2.3], "optB88-vdW": [0.82, 1.55, -2.6, 0.1, 2.0], "RPBE": [0.83, 1.5, -2.1, 0.5, 2.4], "bonds_at_the_saddle": "C–H 1.58 Å, H–O 1.16 Å", "log10_prefactor": 13.7}]}, "the_precursor_alone": {"about": "One dose and purge of the precursor on the clean face at 400 °C, in rev-vdW-DF2's simulation.", "gases_given_off_less_taken_up_per_nm2": {"H2(g)": 8.6, "MoH2Cp2(g)": -1.5, "C2H2(g)": 0.011, "CpH(g)": 0.0056}, "left_on_each_nm2": {"C2*": 6.4, "C*": 0.84, "CCHCHCC*": 0.23}, "one_of_its_routes": "MoH2Cp2(g) → Mo(s) + 6 H2(g) + 5 C2*", "steps": [{"step": "MoH2Cp2(g) → MoH2Cp2*", "values": "as above"}, {"step": "MoH2Cp2* → MoHCp2* + H*, with no saddle by assumption", "values": "as above"}, {"step": "MoHCp2* → MoCp2* + H*", "values": "as above"}, {"step": "MoCp2* → Mo(Cp)* + (Cp)*", "values": "as above"}, {"step": "Mo(Cp)* → Mo* + (Cp)*", "values": "as above"}, {"step": "(Cp)* → CHCHCHCHCH*", "times": "2", "values": "as above"}, {"step": "CHCHCHCHCH* → CHCHCCHCH* + H*", "times": "2", "values": "as above"}, {"step": "CHCHCCHCH* → CHCHCCH* + CH*", "times": "2", "values": "as above"}, {"step": "CHCHCCH* → C2H2* + CHC*", "times": "2", "values": "as above"}, {"step": "C2H2* → CHC* + H*", "times": "2", "values": "as above"}, {"step": "CHC* → C2* + H*", "times": "4", "values": "as above"}, {"step": "CH* → C* + H*", "times": "2", "values": "as above"}, {"step": "2 C* → C2*", "values": "as above"}, {"step": "2 H* → H2*, with no saddle by assumption", "times": "6", "values": "as above"}, {"step": "H2* → H2(g)", "times": "6", "values": "as above"}, {"step": "Mo* → Mo(s)", "values": "as above"}]}, "by_thermodynamics": {"about": "Each reactant's most favourable overall reaction by itself or with the film, whatever its rate, among the calculated solids and this network's gases, by rev-vdW-DF2's free energy at 300 °C.", "MoH2Cp2": {"reaction": "19 Mo(s) + MoH2Cp2(g) → 10 Mo2C(s) + 6 H2(g)", "electronic energy, and free energy at 200, 300 and 400 °C with each gas at 1 bar, in eV": {"rev-vdW-DF2": [-7.08, -11.15, -11.71, -12.3], "r²SCAN+rVV10": [-6.01, -10.07, -10.64, -11.23], "optB88-vdW": [-6.64, -10.7, -11.27, -11.86], "RPBE": [-4.25, -8.32, -8.88, -9.47]}, "agreement": "The functionals agree on the sign at 300 °C, where they differ by up to 2.83 eV, or 27% of its mean size."}, "O3": {"reaction": "3/2 Mo(s) + O3(g) → 3/2 MoO2(s)", "electronic energy, and free energy at 200, 300 and 400 °C with each gas at 1 bar, in eV": {"rev-vdW-DF2": [-10.72, -9.65, -9.43, -9.23], "r²SCAN+rVV10": [-11.53, -10.45, -10.24, -10.03], "optB88-vdW": [-11.21, -10.13, -9.92, -9.71], "RPBE": [-9.26, -8.18, -7.97, -7.76]}, "agreement": "The functionals agree on the sign at 300 °C, where they differ by up to 2.27 eV, or 24% of its mean size."}, "H2": "none"}, "decomposition_in_the_gas": {"method": "Single points in Gaussian bases in our DFT code, on PBE0-D3(BJ) structures, for the single steps that a search with the learned potential OrbMol-v2 found likeliest. Saddles have transition-state theory's rates, and bonds that break without one a ceiling, from rejoining at every collision. The rates are for 10 Pa of the vapour in 100 Pa of N2, and are forward ones alone, so less is lost where the products rejoin. Surfaces, chains and routes of several steps aren't counted, and can be far faster. Against 5 measured rates of silanes' and aluminium alkyls' eliminations at high pressure, the rates were off by a mean factor of 18.1 in ωB97M-V, 19.8 in PBE0-D3(BJ) and 86.0 in r²SCAN-D4. As free-energy barriers, in ωB97M-V, 8 differences between them of over 0.2 eV (0.68 on average) were 29% off, and 100% had the right sign. So ωB97M-V missed our pass mark (tenfold, with differences under 50% off and 85% right in sign). No transition metal's rate was checked, nor the slowing at low pressure. These rates aren't in the simulation.", "MoH2Cp2": {"fastest_at_400_°C": "MoH2Cp2 → MoCp2 + H2", "doubts": ["Some of these results are doubtful; see the notes after them."], "log10 of a ceiling on the calculated channels' forward rate per second at 200, 300 and 400 °C": {"ωB97M-V": [-1.3, 1.6, 3.7], "PBE0-D3(BJ)": [-1.9, 1.2, 3.3], "r²SCAN-D4": [-2.4, 0.8, 3.0], "ωB97M(2)": [-4.0, -0.6, 1.8]}, "notes_on_the_results": {"doubts": ["The fastest channel, MoH2Cp2 → MoCp2 + H2, needs a change of spin, so its real rate may be lower by many powers of ten.", "CCSD(T)'s barrier of MoH2Cp2 → MoCp2 + H2 isn't given, as its restricted orbitals can't hold opposed spins."]}}, "O3": {"fastest_at_400_°C": "O3 → O2 + O", "log10 of a ceiling on the calculated channels' forward rate per second at 200, 300 and 400 °C": {"ωB97M-V": [0.5, 1.8, 2.7], "PBE0-D3(BJ)": [0.5, 1.8, 2.7], "r²SCAN-D4": [-1.4, 0.2, 1.4], "ωB97M(2)": [0.3, 1.6, 2.5], "CCSD(T)": [-1.6, 0.1, 1.3]}}, "H2": {"fastest_at_400_°C": "H2 → 2 H", "log10 of a ceiling on the calculated channels' forward rate per second at 200, 300 and 400 °C": {"ωB97M-V": [-39.8, -31.6, -25.8], "PBE0-D3(BJ)": [-38.0, -30.1, -24.5], "r²SCAN-D4": [-39.4, -31.3, -25.6], "ωB97M(2)": [-39.8, -31.6, -25.8], "CCSD(T)": [-40.2, -31.9, -26.1]}}}}, "simulated_growth": {"about": "Simulated every 25 °C. Growth is the metal's atoms a nm² in the last cycle, and counts from 0.15. It's unlimited, as in chemical vapour deposition, if it's over 30 or if a dose of the precursor by itself still deposits over a quarter as much after 200 to 1,900 s of it, on the shared steps, which lack any traps or routes that this cycle's add. That deposit may then still be changing, by tenfold or more. What one reactant deposits otherwise is named at about that share, and etching is a net loss of the metal. Such rates assume an endless supply of gas. Self-limited growth needn't be saturated, since the cycle may clear the residues that stop a reactant by itself. A window is where growth is self-limited, the metal's share of the deposit is within 9 at.% of the film's, the precursor doesn't go on depositing with its residues, and no foreign solid is named. One is named only if it's favoured at the end of every dose (in unlimited growth, of the precursor's), among the elements and the incomplete set of compounds, nearly all binary, that were calculated. The face also has to hold over one atom a nm² of each of its foreign elements, even if only in whole ligands, so a solid may be favoured within a window too. Of several, the one that gains most for each of its atoms is named, though another may be more stable. Where the cycles swing, and no solid passes that test in all of them, one that passes it in over half of them is named. All four functionals put every checked deposition from a halide, a carbonyl or RuO4 too far uphill, by about half of its enthalpy's mean size, so a lack of growth, or etching, may be false even where they agree.", "doubt": "As the precursor lands, a ligand already lets go of much of its hold on the metal, so its binding includes that, and its first barriers aren't those of the whole molecule. Whether a search finds such a form is partly chance, and can make similar precursors' binding differ by over 2 eV. The precursor's carbon has no sink in the model's main runs, so any that stays shuts the face, and limits the growth by assumption. A lack of deposition by the precursor alone, or a window's upper end, is therefore no sign that it's stable. In the other limit, if its carbon can also become graphite with no barrier, which may be too easy, the precursor alone first goes on depositing at 75 °C in rev-vdW-DF2. Only bare C atoms and chains become graphite, so any other fragments can jam the face, and delay that by over 100 K. At 125 °C in r²SCAN+rVV10 the cycles don't settle, but swing, and their mean is given. Such swings need the model's uniform layer, and may not be real. Near or below the simulated amounts of O*, DFT's layers rebuild the face or react, so their saturation is unsure, and a real face may go on reacting. Whether rev-vdW-DF2 has a window rests on which adsorbates are assumed to crowd each other.", "rev-vdW-DF2": {"outcomes": {"50 to 175 °C": "no growth of Mo, with solid MoO2 favoured", "200 to 350 °C": "self-limited growth, with solid MoO2 favoured", "375 to 650 °C": "self-limited growth"}, "°C": [100, 150, 200, 250, 300, 350, 400], "Mo in a cycle": [0, 0, 1.7, 1.6, 1.6, 1.5, 1.5], "Mo from the precursor alone, with no sink for its carbon": [0, 0, 0, 0, 0, 0, 0], "Mo from the precursor alone, if its residues can form solids, and its carbon graphite, with no barrier": [0.98, 12, 17, 18, 100, 930, 130000], "C left in broken ligands by its first dose": [17, 16, 16, 16, 15, 15, 15], "at_175_°C_where_the_cycles_give_no_growth": {"left_on_each_nm2": {"O*": 16, "H*": 2.8, "MoO(Cp)*": 2.5}, "most_limiting_step": "The face is still slowly filling with C, of which the doses remove less than they bring."}}, "r²SCAN+rVV10": {"outcomes": {"50 to 75 °C": "no growth of Mo, with solid MoO2 favoured", "100 to 125 °C": "self-limited growth, with solid MoO2 favoured", "150 to 200 °C": "no growth of Mo, with solid MoO2 favoured", "225 to 400 °C": "self-limited growth, with solid MoO2 favoured", "425 to 650 °C": "self-limited growth"}, "°C": [100, 150, 200, 250, 300, 350, 400], "Mo in a cycle": [0.3, 0, 0, 1.7, 1.6, 1.5, 1.5], "Mo from the precursor alone, with no sink for its carbon": [0, 0, 0, 0, 0, 0, 0], "Mo from the precursor alone, if its residues can form solids, and its carbon graphite, with no barrier": [0.37, 4.4, 26, 17, 61, 510, 130000], "earlier_cycles_that_did_grow_where_the_last_doesn't,_if_ten_or_more": {"200 °C": 16}, "where_the_layer_swings_from_cycle_to_cycle_so_that_the_last_ones'_mean_is_given": "125 °C", "C left in broken ligands by its first dose": [17, 17, 16, 16, 16, 15, 15], "at_75_°C_where_the_cycles_give_no_growth": {"left_on_each_nm2": {"O*": 16, "H*": 14, "CHCHC*": 2.3, "CHCHO*": 2.3}}}, "optB88-vdW": {"outcomes": {"50 to 175 °C": "no growth of Mo, with solid MoO2 favoured", "200 to 375 °C": "self-limited growth, with solid MoO2 favoured", "400 to 650 °C": "self-limited growth"}, "°C": [100, 150, 200, 250, 300, 350, 400], "Mo in a cycle": [0, 0, 1.6, 1.6, 1.6, 1.5, 1.5], "Mo from the precursor alone, with no sink for its carbon": [0, 0, 0, 0, 0, 0, 0], "Mo from the precursor alone, if its residues can form solids, and its carbon graphite, with no barrier": [0.056, 0, 16, 14, 26, 180, 1400], "C left in broken ligands by its first dose": [17, 16, 16, 16, 16, 15, 15], "at_175_°C_where_the_cycles_give_no_growth": {"left_on_each_nm2": {"O*": 16, "MoO(Cp)*": 2.4, "H*": 0.8}}}, "RPBE": {"outcomes": {"50 to 150 °C": "no growth of Mo, with solid Mo4O11 favoured", "175 to 275 °C": "self-limited growth, with solid Mo4O11 favoured", "300 to 650 °C": "self-limited growth"}, "°C": [100, 150, 200, 250, 300, 350, 400], "Mo in a cycle": [0, 0, 1.4, 1.3, 1.3, 1.3, 1.2], "Mo from the precursor alone, with no sink for its carbon": [0, 0, 0, 0, 0, 0, 0], "Mo from the precursor alone, if its residues can form solids, and its carbon graphite, with no barrier": [0.16, 6.5, 11, 120, 1600, 17000, 130000], "still_changing_in_the_last_cycle": "125 to 175 °C", "earlier_cycles_that_did_grow_where_the_last_doesn't,_if_ten_or_more": {"75 °C": 27, "100 °C": 46, "125 °C": 82, "150 °C": 67}, "C left in broken ligands by its first dose": [14, 14, 13, 13, 13, 12, 12], "at_150_°C_where_the_cycles_give_no_growth": {"left_on_each_nm2": {"O*": 14, "MoO(Cp)*": 2.4, "H*": 0.063}, "most_limiting_step": "The face is still slowly filling with C, of which the doses remove less than they bring."}}, "rev-vdW-DF2, if every adsorbate crowds every other": {"50 °C": "no growth of Mo, with solid MoO2 favoured", "75 to 275 °C": "no growth of Mo, with solid C favoured", "300 to 650 °C": "no growth of Mo, with solid MoO2 favoured"}}, "one_simulated_cycle": {"about": "Cycle 3 of rev-vdW-DF2's simulation at 400 °C, on each nm². Only the largest amounts are given.", "doses": [{"dose": "MoH2Cp2", "gases_given_off_less_taken_up": {"H2(g)": 8.7, "MoH2Cp2(g)": -1.5, "CO(g)": 0.031, "C2H2(g)": 0.013, "CpH(g)": 0.0058}, "left_after_its_purge": {"O*": 14, "C2*": 6.4, "C*": 0.84, "CCHCHCC*": 0.22}}, {"dose": "O3", "gases_given_off_less_taken_up": {"O2(g)": 22000000, "O3(g)": -15000000, "CO2(g)": 14, "CO(g)": 0.25, "H2(g)": 0.22}, "left_after_its_purge": {"O*": 15}}, {"dose": "H2", "gases_given_off_less_taken_up": {"H2(g)": -1.1, "H2O(g)": 1.1}, "left_after_its_purge": {"O*": 14}}]}, "simulated_window_up_to_400_°C": {"rev-vdW-DF2": "375 to 400 °C", "r²SCAN+rVV10": "none", "optB88-vdW": "400 °C", "RPBE": "300 to 400 °C", "agreement": "The functionals disagree on whether there is one.", "rev-vdW-DF2, if every adsorbate crowds every other": "none", "what the precursor's own deposition leaves of each window if its carbon can also become graphite with no barrier": {"rev-vdW-DF2": "none", "optB88-vdW": "none", "RPBE": "none"}, "caveat": "Within rev-vdW-DF2's window, a long dose of the precursor by itself favours solid C. It might go on decomposing on that solid, which the model can't show, so a real window may end far lower.", "solids_within_a_cycle": "At 400 °C rev-vdW-DF2 favours solid C after MoH2Cp2, by 1.32 eV an atom; and MoO2 after O3, by 1.65 eV an atom; and MoO2 after H2, by 0.09 eV an atom. The model keeps such atoms on top, for another dose to remove, so a real film may be less pure, or that solid.", "self-limited growth, without the window's other conditions": {"rev-vdW-DF2": "200 to 400 °C", "r²SCAN+rVV10": "100 to 125 and 225 to 400 °C", "optB88-vdW": "200 to 400 °C", "RPBE": "175 to 400 °C"}}}